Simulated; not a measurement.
{"formula": "Cs2UI2Cl4", "space_group": "I4/mmm", "property": "orbital make-up of the electronic states", "method": {"name": "r²SCAN+U (U = 1 eV on uranium), with Löwdin's projections of the states", "program": "dft", "known_error": "We haven't tested it with a U on an f shell, and without a U another choice of orbitals often changes a share by 10 to 60% of itself, and typically moves a centre by 0.1 eV, or by 0.3 for an early metal's d and 0.7 for a metal's p."}, "notes": ["The DFT code projects the states on free atoms' orbitals, made orthogonal by Löwdin's method, and our own script averages over energy, so counts and shares are approximate.", "A shell's centre is the mean energy of the middle 80% of its filled states, over all its element's atoms, and its marks are the means around their 10% and 90% points. Its count includes its share of the bonds, so a formally empty shell has one too.", "Energies are from the valence-band top, and states are counted down to −12 eV, or −17 for Cs 5p, U 6d, I 5p and Cl 3p. A shell may have gaps between its marks, so its centre is a mean and needn't be a level. Weight in a distant band can pull a mark far out, and the centre too.", "The U lowers the filled states of the shell that it acts on and raises the empty ones, so these figures depend on its size.", "In reality the 5f states of U are much changed by spin–orbit coupling and by correlation, which are left out, so their figures are only a rough guide.", "The shares of the highest filled and the lowest empty state are means over any states that are degenerate with them. Those within 0.3 eV can differ, since a flatter band nearby can outweigh that state.", "The rest of the states lies in shells that aren't named, such as most elements' outer s, or in no orbital, as between the atoms. Most metals' empty p shells aren't projected on, so their neighbours' counts and shares take in part of that weight.", "The empty d shell of Cs isn't projected on, so the other atoms' shares take in part of that weight.", "The d shell of U is wide enough to take in part of the neighbours' states, so its weight in the filled states can be too high.", "These states are calculated without spin–orbit coupling, which would split Cs 5p and I 5p.", "The remaining notes are on the crystal's structure and ground state.", "The ground state's moments on uranium are the spins alone, without the orbital moments that spin–orbit coupling brings. The real moments on uranium, and their order, may be quite different, or they may vanish.", "In our tests on UO₂, CeO₂ and CeF₃, the gap in r²SCAN+U was about 1 to 3 eV too narrow (against the measured gaps in Chen and Kaltsoyannis, J. Phys. Chem. C 126, 11426, 2022; Lukens et al., Chemical Science, 2023; and Itoh et al., Journal of Luminescence, 2009).", "With spin–orbit coupling a gap in r²SCAN+U is usually too narrow, so it needn't be nearer the real one than the gap without.", "r²SCAN+U can choose the wrong magnetic order, or give one to a crystal that really has none."], "caution": "The crystal's structure or ground state is in some doubt; see the notes after the results.", "structure": {"cell": {"a": 7.993, "c": 11.275}, "sites": [["Cs", "4d", 0, 0.5, 0.25], ["U", "2a", 0, 0, 0], ["I", "4e", 0, 0, 0.2714], ["Cl", "8h", 0.2308, 0.2308, 0]], "relaxed_in": "r²SCAN+U (U = 1 eV on uranium)", "starting_structure": "a calculated one from the Alexandria database"}, "values": {"filled_shells": {"Cs 5p": {"electrons_per_atom": 6.0, "centre_eV": -7.45, "lower_mark_eV": -7.5, "upper_mark_eV": -7.4}, "U 6d": {"electrons_per_atom": 2.3, "centre_eV": null, "lower_mark_eV": null, "upper_mark_eV": -1.7}, "U 5f": {"electrons_per_atom": 2.8, "centre_eV": -0.76, "lower_mark_eV": -2.4, "upper_mark_eV": -0.1}, "I 5p": {"electrons_per_atom": 5.4, "centre_eV": -1.04, "lower_mark_eV": -2.2, "upper_mark_eV": -0.6}, "Cl 3p": {"electrons_per_atom": 5.4, "centre_eV": -2.53, "lower_mark_eV": -3.5, "upper_mark_eV": -1.7}}, "shares_within_0.3_eV_of_the_valence_band_top_percent": {"U 5f": 71, "I 5p": 22, "Cl 3p": 6, "the rest": 1}, "shares_within_0.3_eV_of_the_conduction_band_bottom_percent": {"U 5f": 93, "Cl 3p": 6, "the rest": 1}, "shares_of_the_highest_filled_state_percent": {"U 5f": 63, "I 5p": 29, "Cl 3p": 7, "the rest": 1}, "shares_of_the_lowest_empty_state_percent": {"U 5f": 94, "Cl 3p": 5, "the rest": 1}, "other_spins_edge_below_the_valence_band_top_eV": 0.51, "other_spins_edge_above_the_conduction_band_bottom_eV": 0.94, "top_and_bottom_have_opposite_spins": false}, "ground_state": {"method": "r²SCAN+U", "program": "dft", "energy_above_hull_meV_per_atom": 8, "magnetic_order": "ferromagnetic", "kind_of_order_is_decided_in_this_method": false}, "notes_on_the_results": {"notes": ["Part of U 6d lies far down, among the s bands, which pull its lower mark down to −14.4 eV, and can pull its centre too, which comes out at −4.53 eV, so neither is given as a value.", "The highest energy at which Cs 5p holds most of the states is −7.35 eV, and the next band begins 3.60 eV above that.", "The remaining notes are on the crystal's structure and ground state.", "The magnetic order is undecided, since the lowest states are too close to rank with confidence. The spins lie 8.0 Å or more apart and hardly couple, so they would be paramagnetic at all but the lowest temperatures.", "The electrons with a U may settle in several states, and this is the lowest that a search found in this cell."]}, "run_times": {"this_property": ["r²SCAN+U single point with density of states (9 atoms, 5×5×5 k-mesh, 10×10×10 k-mesh for the density of states, spin-polarised): 48 s on 16 vCPUs (Intel Xeon)."]}}